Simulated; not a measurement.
{"reaction": "Hf(nPr)Cl3 → HfHCl3 + propene", "what": "β-Hydride elimination from nPr in trichloro(propyl)hafnium, in the gas", "ligands": {"nPr": "propyl"}, "about": "Each species is calculated as one uncharged molecule in vacuum, in its lowest form found, whatever its form in a real solid, liquid or vapour. Molecules are chosen to fill series, and some have never been made.", "series": ["β-Hydride elimination from nPr in M(nPr)Cl3, in the gas", "β-Hydride elimination from X in HfCl3X, in the gas", "β-Hydride elimination from nPr in Hf(nPr)Z3, in the gas"], "method": {"program": "The DFT code, in Gaussian basis sets, with all electrons and scalar relativity (X2C).", "structures": "Shapes, conformers and spins were searched with the learned potential OrbMol-v2. The lowest few of each spin were then relaxed in PBE0-D3(BJ), which also gave the harmonic vibrations. That used x2c-TZVPPall on C and H, and the energies' basis on other atoms.", "energies": "Single points on those structures, each with a search for lower electronic states, in x2c-TZVPPall (quadruple zeta from K on) with added diffuse functions, and with no counterpoise correction. Open shells are unrestricted, and so is a singlet where that lowers it. Each species has the spin that is lowest in ωB97M-V, which is the main method. ωB97M(2) is a double hybrid.", "CCSD(T)": "On restricted Hartree–Fock orbitals, in x2c-TZVPPall, plus MP2's change on going to x2c-QZVPPall with added diffuse functions. Hf to Hg instead have cc-pwCVTZ-PP and cc-pwCVQZ-PP, with core potentials. The valence is correlated, with any shells just under it, and the rest is frozen. It isn't extrapolated to a complete basis.", "thermal_terms": "An ideal gas at 1 bar, of rigid rotors with PBE0-D3(BJ)'s unscaled harmonic vibrations. The entropy of modes under about 100 cm⁻¹ is damped by Grimme's formula. Only one conformer counts, so entropies and free energies of floppy molecules are rough. All the methods share these terms, and the spin–orbit shift.", "charges_and_bond_orders": "Intrinsic charges and spin populations come from the DFT code's own form of intrinsic atomic orbitals, and bond orders are Wiberg–Mayer indices in similar orbitals.", "spin_orbit_coupling": "Its shift is that of self-consistent two-component PBE0, in a triple-zeta basis with spin–orbit core potentials on heavy atoms. A light degenerate radical has its first-order lowering instead, and a free F, Cl or Br atom has its hydride's shift plus that lowering (an atom's from the DFT code's built-in PBE atom)."}, "check_against_measurements": "This kind of step is unchecked, as the check had no such case. On 16 measured enthalpies of reductive elimination (of H2, CH4, SiH4 or a halogen, mostly from groups 13 and 14), ωB97M-V is off by a mean of 11 kJ/mol (3.7%), and passes the marks that were set beforehand.", "check_of_the_search": "Of 139 random reactions that were searched again, with 2.5 times the effort and other random starts, 0 of 263 species and 2 of 32 saddles came out over 4 kJ/mol lower. The largest fall in a barrier was 41 kJ/mol (13%). The reaction enthalpies moved by a mean of 0.1 kJ/mol (0.04%). That leaves out 1 whose repeat hadn't ended.", "products_less_reactants": {"enthalpy_at_298_K_kJ_per_mol": {"ωB97M-V": 125.2, "PBE0-D3(BJ)": 139.6, "r²SCAN-D4": 134.4, "ωB97M(2)": 131.4, "CCSD(T)": 125.8}, "agreement": "The 5 values agree on its sign. They span 14 kJ/mol, or 11% of ωB97M-V's.", "its_parts_kJ_per_mol": {"ωB97M-V electronic energy": 141.0, "spin–orbit shift": 0.0, "PBE0-D3(BJ) zero-point energy": -15.7, "heating to 298 K": -0.1}, "PBE0-D3(BJ)_entropy_at_298_K_J_per_mol_K": 160, "ωB97M-V_Gibbs_energy_at_1_bar_kJ_per_mol": {"298 K": 77, "500 K": 42, "700 K": 7}, "D3(BJ)_dispersion's_part_of_PBE0's_value_kJ_per_mol": 12.7}, "barrier": {"path": "One step, in the reactant's spin, in which a hydrogen moves from the ligand's β carbon to the centre, through a four-membered ring. No other mechanism was searched, and one may be faster.", "search": "It's the lowest found in 16 tries with the learned potential OrbMol-v2, refined in PBE0-D3(BJ). Only the potential's own saddle, which lies close by, was followed downhill to both sides.", "check_against_measurements": "This reaction counts as unchecked, as the check had too few cases like it. A check on 9 measured activation energies (of β-hydride elimination from alkyls of B, Al and Ga, and of the decay of SiH4, Si2H6 and GeH4) missed its marks, as only 5 gave a saddle in PBE0. With ωB97M-V added for such saddles, 9 of the same cases give one, and ωB97M-V is off by a mean of 10 kJ/mol (6.3%), and most on Si2H6, whose saddle lies under its products. Its changes between like molecules are 83% off, and too few are clear for a verdict.", "notes": ["In enthalpy the saddle lies below the separate products, so parting those takes more than this barrier."], "from_the_separate_reactants_to_the_saddle_without_tunnelling": {"enthalpy_at_298_K_kJ_per_mol": {"ωB97M-V": 113.2, "PBE0-D3(BJ)": 115.7, "r²SCAN-D4": 111.9, "ωB97M(2)": 115.3, "CCSD(T)": 116.9}, "agreement": "The 5 values agree on its sign. They span 5 kJ/mol, or 4% of ωB97M-V's.", "its_parts_kJ_per_mol": {"ωB97M-V electronic energy": 124.8, "spin–orbit shift": 0.2, "PBE0-D3(BJ) zero-point energy": -9.6, "heating to 298 K": -2.2}, "PBE0-D3(BJ)_entropy_at_298_K_J_per_mol_K": -13, "ωB97M-V_Gibbs_energy_at_1_bar_kJ_per_mol": {"298 K": 117, "500 K": 118, "700 K": 119}, "D3(BJ)_dispersion's_part_of_PBE0's_value_kJ_per_mol": -3.2}, "saddle_in_PBE0-D3(BJ)": {"imaginary_wavenumber_cm⁻¹": 219, "breaking": [{"bond": "C–H", "length_Å": 1.824, "order": 0.21}, {"bond": "Hf–C", "length_Å": 2.462, "order": 0.37}], "forming": [{"bond": "Hf–H", "length_Å": 1.84, "order": 0.61}], "moving_hydrogen's_intrinsic_charge_e": -0.2, "centre's_intrinsic_charge_e": 1.19, "atoms_Å": "Hf 0.000 0.000 0.000; C -0.148 -3.144 1.570; C -0.522 -1.750 1.960; C -1.633 -1.113 1.469; H -0.470 -3.378 0.555; H -0.664 -3.831 2.248; H 0.922 -3.322 1.655; H -0.083 -1.383 2.882; H 0.962 -1.006 1.204; H -2.057 -0.266 1.993; H -2.250 -1.600 0.722; Cl -0.888 2.057 0.654; Cl 2.129 0.569 -0.768; Cl -0.938 -1.095 -1.837"}}, "rates": {"method": "Transition-state theory for this one path, with no tunnelling or recrossing. It's capped where the step or its reverse would outrun the collisions of hard spheres 5 Å across. It's the forward rate alone, in the high-pressure limit, so a small molecule at a reactor's pressure can be far slower, and a surface far faster. The rates aren't checked against measurements, and an error of 10 kJ/mol changes one 8-fold at 300 °C. The methods share their entropies, whose error can be tenfold too, and isn't in the spread.", "200 °C": {"log10_of_the_rate_per_s": {"ωB97M-V": 0.0, "PBE0-D3(BJ)": -0.3, "r²SCAN-D4": 0.1, "ωB97M(2)": -0.3, "CCSD(T)": -0.4}, "spread_across_methods_in_powers_of_ten": 0.6, "in_ωB97M-V": {"set_by": "the saddle", "ΔH_kJ_per_mol": 113, "log10_of_the_prefactor_of_exp(−ΔH/RT)_per_s": 12.4}}, "300 °C": {"log10_of_the_rate_per_s": {"ωB97M-V": 2.3, "PBE0-D3(BJ)": 2.1, "r²SCAN-D4": 2.4, "ωB97M(2)": 2.1, "CCSD(T)": 1.9}, "spread_across_methods_in_powers_of_ten": 0.5, "in_ωB97M-V": {"set_by": "the saddle", "ΔH_kJ_per_mol": 112, "log10_of_the_prefactor_of_exp(−ΔH/RT)_per_s": 12.5}}, "400 °C": {"log10_of_the_rate_per_s": {"ωB97M-V": 3.9, "PBE0-D3(BJ)": 3.7, "r²SCAN-D4": 4.0, "ωB97M(2)": 3.8, "CCSD(T)": 3.6}, "spread_across_methods_in_powers_of_ten": 0.4, "in_ωB97M-V": {"set_by": "the saddle", "ΔH_kJ_per_mol": 112, "log10_of_the_prefactor_of_exp(−ΔH/RT)_per_s": 12.6}}}, "species": [{"species": "Hf(nPr)Cl3", "name": "trichloro(propyl)hafnium", "formula": "C3H7Cl3Hf", "spin": "singlet", "starts_relaxed": {"by the learned potential": 24, "by DFT, until clearly higher": 3}, "in_PBE0-D3(BJ)": {"bonds_to_the_centre": [{"ligand": "nPr", "count": 1, "distances_Å": {"Hf–C": 2.162}, "bond_order": 0.91, "relaxed_force_constant_N_per_m": 215, "ligand's_intrinsic_charge_e": -0.3}, {"ligand": "Cl", "count": 3, "distances_Å": {"Hf–Cl": 2.316}, "bond_order": 1.06, "relaxed_force_constant_N_per_m": 247, "ligand's_intrinsic_charge_e": -0.33}], "angles_degrees": {"C–Hf–Cl": [105], "Cl–Hf–Cl": [113, 114]}, "centre's_charge_e": {"intrinsic": 1.29, "Bader": 2.36}, "dipole_moment_D": 1.47, "highest_filled_level_eV": -7.92, "orbital_gap_eV": 6.26, "zero_point_energy_kJ_per_mol": 250.7, "entropy_at_298_K_J_per_mol_K": 454, "strongest_harmonic_infrared_bands_[cm⁻¹,km/mol]": [[387, 156], [549, 26], [1065, 20], [3042, 36], [3119, 63]], "atoms_Å": "Hf 0.000 0.000 0.000; C -0.152 -2.014 4.061; C 0.168 -1.762 2.594; C -0.409 -0.442 2.076; H -1.232 -2.049 4.222; H 0.251 -1.216 4.689; H 0.271 -2.960 4.405; H 1.255 -1.768 2.458; H -0.215 -2.593 1.995; H -0.028 0.403 2.669; H -1.502 -0.425 2.203; Cl -1.026 2.038 -0.398; Cl 2.311 0.082 -0.142; Cl -0.950 -1.756 -1.174"}}, {"species": "HfHCl3", "name": "trichlorohydridohafnium", "formula": "HCl3Hf", "spin": "singlet", "starts_relaxed": {"by the learned potential": 16, "by DFT, until clearly higher": 3}, "in_PBE0-D3(BJ)": {"bonds_to_the_centre": [{"ligand": "H", "count": 1, "distances_Å": {"Hf–H": 1.811}, "bond_order": 0.86, "relaxed_force_constant_N_per_m": 187, "ligand's_intrinsic_charge_e": -0.29}, {"ligand": "Cl", "count": 3, "distances_Å": {"Hf–Cl": 2.302}, "bond_order": 1.09, "relaxed_force_constant_N_per_m": 259, "ligand's_intrinsic_charge_e": -0.31}], "angles_degrees": {"Cl–Hf–Cl": [113], "Cl–Hf–H": [105]}, "centre's_charge_e": {"intrinsic": 1.22, "Bader": 2.36}, "dipole_moment_D": 0.23, "highest_filled_level_eV": -9.23, "orbital_gap_eV": 7.09, "zero_point_energy_kJ_per_mol": 25.6, "entropy_at_298_K_J_per_mol_K": 350, "strongest_harmonic_infrared_bands_[cm⁻¹,km/mol]": [[384, 103], [529, 183], [1800, 208]], "atoms_Å": "Hf 0.000 0.000 0.000; H 1.319 -0.988 -0.750; Cl 0.841 2.140 0.123; Cl -0.373 -0.956 2.061; Cl -1.790 -0.197 -1.434"}}, {"species": "propene", "name": "propene", "formula": "C3H6", "smiles": "C=CC", "spin": "singlet"}], "run_times": ["search over shapes, conformers and spins, with the learned potential OrbMol-v2, 3 runs (5 to 14 atoms): 17 to 67 s each on 4 vCPUs (AMD EPYC).", "PBE0-D3(BJ) relaxations and vibrations, in the DFT code (14 atoms): 461 s on 8 vCPUs (AMD EPYC).", "single points in four functionals, with PBE0's charges and bond orders, in the DFT code, 2 runs (14 atoms): 142 to 161 s each on 8 vCPUs (AMD EPYC).", "PBE0-D3(BJ) relaxations and vibrations, in the DFT code, 2 runs (5 to 9 atoms): 12 to 387 s each on 4 vCPUs (AMD EPYC).", "single points in four functionals, with PBE0's charges and bond orders, in the DFT code, 2 runs (5 to 9 atoms): 27 to 98 s each on 4 vCPUs (AMD EPYC).", "PBE0 single points without and with spin–orbit coupling, in the DFT code, 2 runs (14 atoms): 22 to 24 s each on 8 vCPUs (AMD EPYC).", "CCSD(T) in a triple-zeta basis, and MP2 in a quadruple-zeta one, in the DFT code, 3 runs (5 to 14 atoms): 28 to 541 s each on 16 vCPUs (AMD EPYC).", "PBE0 single points without and with spin–orbit coupling, in the DFT code, 2 runs (5 to 9 atoms): 4 to 10 s each on 4 vCPUs (AMD EPYC).", "CCSD(T) in a triple-zeta basis, and MP2 in a quadruple-zeta one, in the DFT code (9 atoms): 7 s on 8 vCPUs (AMD EPYC).", "search for the saddle point, with the learned potential OrbMol-v2 (14 atoms): 195 s on 4 vCPUs (AMD EPYC).", "PBE0-D3(BJ) saddle search and vibrations, in the DFT code (14 atoms): 293 s on 8 vCPUs (AMD EPYC)."]}